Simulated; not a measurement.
{"material": "amorphous ZrO₂", "defect": "interstitial H", "method": "These results are calculated by density functional theory, in the hybrid HSE06 unless a key names another functional. The film is modelled by 6 periodic cells, with no surface, which were chosen from 12 for a low energy and a wide gap. First the learned potential PET-MAD-S 1.6 quenched them from the melt at about 70 K/ps, with springs to keep hot anions from pairing. r²SCAN then aged each by keeping whichever of over 100 local disturbances lowered it, and r²SCAN+rVV10 relaxed it to zero stress. Plain r²SCAN then relaxed its atoms once more. Each site is a random hollow of a cell. The film only relaxes about the defect, and isn't melted or annealed with it, so an impurity that was there during growth may be bonded otherwise. The search can move the defect by a bond or more, and to another place at each charge. Our plane-wave PAW DFT code relaxed each charge at fixed volume and spin, first in r²SCAN (500 eV) from distorted starts and from the neighbouring charges' structures, and then in HSE06 (450 eV) from the best of those, at Γ. Spin–orbit coupling and zero-point motion are left out. Charged cells have Kumagai and Oba's correction, and vertical levels that of Gake et al., both in our own code, with the film's dielectric constants from perturbation theory in r²SCAN, at Γ in one to three of its cells.", "known_error": "In our tests, mostly on vacancies, H and main-group guests in oxides and nitrides, a site's thermodynamic level in HSE06 moved by 0.05 eV in VASP at the same structures (root mean square), by 0.2 in a cell four times as large, and by 0.2 with 60% more starts, which moved a mean of six sites by 0.1. Most hardly moved, and a few by 1 eV or more. Those starts moved HSE06's vertical levels by 0.4 eV, and formation energies in both HSE06 and r²SCAN by 0.2, apart from two sites in Si₃N₄. Where we compared them, HSE06's gaps of such cells lay from about 1.5 eV under measured ones (SiO₂ and AlN) to about 1 over (Nb₂O₅), so whether a level near an edge is in a real film's gap isn't settled.", "check_against_measurements": "In HSE06, eleven vertical levels in amorphous oxides were 0.9 eV from measured absorption, photoemission and detrapping energies (root mean square), which misses our bar of 0.6, though an absorption also has the attraction that these leave out. The error in a change was 1.2 eV, against 2.1 for predicting none. HSE06's thermodynamic levels in two silicate glasses failed against redox potentials in melts: under 80% of pairs were in order, and changes were worse than predicting none. A melt compensates each charge and these cells don't, and the errors follow the defect's charge, by about 1 eV for each unit.", "definitions": "A level is the Fermi level at which two relaxed charges are equal in energy, whatever barrier lies between them. A vertical level keeps the atoms of its first charge, and has no attraction between electron and hole. Each method's edges are its own highest filled and lowest empty levels of the same cell with nothing added. They can be tail states, and they and the film's own traps can lie on the miscoordinated atoms that a fast quench leaves. U is the level at which a charge gains an electron less that at which it loses one. It is given only at sites where every carrier is on or beside the defect, so its mean needn't be the difference of the mean levels. A carrier counts as spread if under about half of it lies in a sphere of 15 atoms' volume. So small a cell can't hold a shallow, hydrogen-like state. A state with no unpaired electron is spin-restricted. Each method has its own state of each charge, which is the lowest that it found, except that one with a spread carrier has to be 0.7 eV lower to count, and one with a carrier trapped elsewhere 0.5 eV. Charges that weren't tried can be lower, as the film itself can trap further carriers. A bond is any contact within 0.45 Å of the covalent radii's sum that no third atom bridges at over 80°. Formation energies have the Fermi level at the method's own valence edge, and exchange atoms with H₂ molecules. They leave out what the glass itself gained, where undoing the defect shows a gain. An atom's spin or share is that in its Voronoi cell.", "charges_tried": ["+1", "0", "−1"], "site": "8 of 12", "place_angstrom": [2.15, 0.8, 5.33], "the_host_cells_atoms_by_number_of_bonds_in_r2scan": {"O": {"2": 3, "3": 43, "4": 26}, "Zr": {"5": 1, "6": 15, "7": 16, "8": 4}}, "structure_before_relaxing_made_from_the_r2scan_host": {"lattice_angstrom": [[10.861, 0.151, -0.11], [0.15, 10.76, 0.045], [-0.113, 0.045, 11.464]], "positions_angstrom": {"O1": [0.73, 4.31, 7.29], "O2": [6.19, 6.11, 2.67], "O3": [8.78, 1.59, 7.95], "O4": [4.35, 8.71, 2.46], "O5": [4.2, 3.57, 3.59], "O6": [9.13, 3.8, 9.23], "O7": [7.6, 9.47, 9.8], "O8": [1.07, 7.69, 3.89], "O9": [5.86, 8.81, 6.15], "O10": [7.68, 1.45, 10.52], "O11": [7.83, 4.8, 4.19], "O12": [6.76, 4.52, 10.33], "O13": [4.13, 9.44, 11.27], "O14": [4.54, 1.29, 11.32], "O15": [1.92, 7.58, 10.97], "O16": [0.41, 2.26, 9.18], "O17": [2.06, 2.89, 0.31], "O18": [6.11, 3.83, 1.19], "O19": [1.89, 5.22, 5.14], "O20": [6.24, 3.5, 5.52], "O21": [0.19, 0.56, 0.43], "O22": [4.6, 7.07, 7.99], "O23": [7.41, 7.14, 4.8], "O24": [0.77, 10.2, 3.79], "O25": [3.66, 10.44, 4.67], "O26": [0.07, 10.2, 6.84], "O27": [3.08, 10.4, 7.68], "O28": [3.69, 4.33, 6.91], "O29": [3.76, 1.9, 5.94], "O30": [10.2, -0.07, 9.42], "O31": [2.92, 2.02, 8.66], "O32": [1.68, 2.32, 4.25], "O33": [6.6, 6.89, 9.81], "O34": [0.8, 1.76, 6.66], "O35": [5.22, 6.02, 5.3], "O36": [10.17, 5.62, 4.28], "O37": [10.24, 1.79, 2.98], "O38": [8.07, 9.63, 7.39], "O39": [2.84, 6.3, 2.16], "O40": [9.06, 10.29, 1.9], "O41": [8.75, 6.04, 10.92], "O42": [6.71, 9.46, 3.83], "O43": [2.85, 5.44, 9.22], "O44": [2.15, 10.86, 10.16], "O45": [7.63, 2.49, 3.04], "O46": [9.8, 7.99, 6.16], "O47": [0.65, 5.04, 10.47], "O48": [8.58, 4.92, 1.79], "O49": [0.96, 8.74, 9.03], "O50": [7.55, 6.92, 7.42], "O51": [1.6, 6.89, 7.17], "O52": [6.26, 4.65, 7.89], "O53": [5.37, 1.07, 2.92], "O54": [9.03, 4.99, 6.86], "O55": [10.57, 6.73, 1.85], "O56": [10.1, 6.87, 8.51], "O57": [10.09, 3.06, 0.39], "O58": [6.09, 0.96, 6.67], "O59": [9.24, 8.35, 3.64], "O60": [0.41, 4.04, 2.4], "O61": [6.71, 10.44, 1.16], "O62": [7.72, 7.58, 1.28], "O63": [10.16, 8.82, 0.2], "O64": [8.83, 10.87, 4.72], "O65": [4.8, 6.33, 11.43], "O66": [9.67, 2.81, 5.3], "O67": [4.3, 3.73, 10.22], "O68": [3.55, 7.81, 4.91], "O69": [1.77, 8.99, 1.58], "O70": [2.76, 0.76, 2.15], "O71": [5.67, 1.89, 8.96], "O72": [5.43, 10.08, 8.53], "Zr73": [6.92, 5.76, 0.53], "Zr74": [5.48, 7.71, 4.08], "Zr75": [2.1, 3.29, 6.04], "Zr76": [3.45, 6.35, 6.39], "Zr77": [9.7, 1.86, 10.3], "Zr78": [2.2, 3.52, 9.95], "Zr79": [5.98, 2.73, 10.94], "Zr80": [10.01, 8.99, 7.95], "Zr81": [4.66, 10.47, 6.44], "Zr82": [8.51, 6.56, 3.11], "Zr83": [-0.11, 6.03, 6.3], "Zr84": [7.44, 0.43, 2.96], "Zr85": [0.94, 1.93, 1.68], "Zr86": [8.24, 5.58, 8.99], "Zr87": [4.92, 5.52, 9.45], "Zr88": [8.14, 9.26, 0.3], "Zr89": [8.09, 9.03, 5.37], "Zr90": [9.41, 3.56, 3.41], "Zr91": [4.7, 10.61, 1.38], "Zr92": [6.38, 8.25, 8.31], "Zr93": [7.22, 0.53, 8.55], "Zr94": [1.25, 6.65, 9.27], "Zr95": [5.25, 2.88, 7.09], "Zr96": [7.05, 5.39, 6.02], "Zr97": [2.51, 9.1, 3.61], "Zr98": [10.63, 8.91, 2.32], "Zr99": [10.33, 5.08, 0.46], "Zr100": [10.6, 0.93, 4.9], "Zr101": [3.9, 0.38, 9.58], "Zr102": [9.94, 3.18, 7.4], "Zr103": [0.9, 9.53, 11.03], "Zr104": [3.56, 7.54, 0.77], "Zr105": [1.12, 0.43, 8.23], "Zr106": [6.09, 3.96, 3.24], "Zr107": [1.28, 5.77, 3.23], "Zr108": [3.61, 1.68, 3.81], "H109": [2.15, 0.8, 5.33]}}, "gap_in_hse06_ev": 5.35, "gap_in_r2scan_ev": 4.2, "levels": [{"charges": "+1/0", "above_valence_edge_in_hse06_ev": 4.48, "below_conduction_edge_in_hse06_ev": 0.87, "above_valence_edge_in_r2scan_ev": 3.67, "notes_on_hse06": ["Here a carrier lies mainly on the film's atoms beyond the defect's first neighbours at charge 0, in a trap that the film has anyway or that the defect made."]}, {"charges": "0/−1", "above_valence_edge_in_hse06_ev": 3.52, "below_conduction_edge_in_hse06_ev": 1.83, "above_valence_edge_in_r2scan_ev": 2.65, "notes_on_hse06": ["Here a carrier lies mainly on the film's atoms beyond the defect's first neighbours at charge 0, in a trap that the film has anyway or that the defect made."]}, {"charges": "+1/−1", "above_valence_edge_in_hse06_ev": 4.0, "below_conduction_edge_in_hse06_ev": 1.35, "above_valence_edge_in_r2scan_ev": 3.16}], "vertical_levels": [{"from_charge": "−1", "to_charge": "0", "above_valence_edge_in_hse06_ev": 0.25, "below_conduction_edge_in_hse06_ev": 5.1}], "states_in_hse06": [{"charge": "+1", "unpaired_electrons": 0, "carriers": "on or beside the defect", "lowest_of_the_charges_tried_at_fermi_levels": "below 4.00 eV", "formation_energy_in_hse06_ev": -3.58, "formation_energy_in_r2scan_ev": -2.76, "correction_included_in_hse06_ev": 0.1, "bonds_of_the_added_H": "O at 0.97 Å", "unpaired_electrons_tried_in_either_method": [0], "starts": {"HSE06": 1, "r²SCAN": 22}, "largest_force_ev_per_angstrom": 0.036, "relaxed_positions_of_atoms_that_moved_over_0.15_angstrom": {"O7": [7.99, 9.32, 9.66], "O46": [9.85, 8.02, 6.36], "O49": [0.81, 8.68, 9.04], "O56": [9.99, 6.87, 8.73], "Zr80": [9.71, 8.89, 8.32], "H109": [0.25, -1.49, 6.38]}}, {"charge": "0", "unpaired_electrons": 1, "carriers": "some trapped elsewhere in the film", "formation_energy_in_hse06_ev": 0.9, "formation_energy_in_r2scan_ev": 0.91, "bonds_of_the_added_H": "O at 0.97 Å", "atoms_with_most_spin": [{"atom": "Zr101", "spin": 0.32, "from_the_added_atom_angstrom": 5.2, "bonds": "O at 2.06, O at 2.08, O at 2.09, O at 2.13, O at 2.22, O at 2.29 Å"}, {"atom": "Zr81", "spin": 0.27, "from_the_added_atom_angstrom": 4.5, "bonds": "O at 2.02, O at 2.06, O at 2.07, O at 2.11, O at 2.26, O at 2.36 Å"}], "other_minima": [{"uncorrected_energy_over_this_in_hse06_ev": 1.52, "unpaired_electrons": 1, "carriers": "on or beside the defect"}], "unpaired_electrons_tried_in_either_method": [1], "starts": {"HSE06": 3, "r²SCAN": 27}, "largest_force_ev_per_angstrom": 0.026, "relaxed_positions_of_atoms_that_moved_over_0.15_angstrom": {"O7": [7.99, 9.32, 9.67], "O13": [4.14, 9.28, 11.43], "O31": [2.78, 2.16, 8.46], "O46": [9.84, 7.97, 6.37], "O56": [9.98, 6.9, 8.78], "Zr74": [5.46, 7.83, 4.24], "Zr80": [9.69, 8.88, 8.34], "Zr89": [8.26, 9.05, 5.35], "Zr92": [6.23, 8.2, 8.22], "Zr101": [3.91, 0.62, 9.31], "H109": [0.21, -1.51, 6.37]}}, {"charge": "−1", "unpaired_electrons": 0, "lowest_of_the_charges_tried_at_fermi_levels": "above 4.00 eV", "formation_energy_in_hse06_ev": 4.42, "formation_energy_in_r2scan_ev": 3.55, "correction_included_in_hse06_ev": 0.04, "bonds_of_the_added_H": "Zr at 2.02, Zr at 2.07 Å", "unpaired_electrons_tried_in_either_method": [0], "starts": {"HSE06": 1, "r²SCAN": 17}, "largest_force_ev_per_angstrom": 0.009, "relaxed_positions_of_atoms_that_moved_over_0.15_angstrom": {"O2": [6.31, 5.92, 2.57], "O8": [1.16, 7.75, 3.78], "O18": [6.22, 3.74, 1.15], "O24": [0.56, 10.2, 3.52], "O25": [4.21, 10.36, 4.54], "O35": [5.13, 6.21, 5.31], "O39": [2.79, 6.16, 2.05], "O42": [6.78, 9.59, 3.88], "O53": [5.45, 1.2, 2.79], "O68": [3.4, 8.02, 5.13], "O70": [2.77, 0.63, 2.32], "Zr74": [5.34, 8.09, 4.35], "Zr97": [2.42, 9.37, 3.71], "Zr100": [10.78, 0.9, 4.86], "H109": [1.79, -0.1, 5.15]}}]}